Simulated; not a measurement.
{"formula": "AgZnGa", "space_group": "I4mm", "property": "orbital make-up of the electronic states", "method": {"name": "r²SCAN, with Löwdin's projections of the states", "program": "our DFT code", "known_error": "In our tests on 61 crystals, our DFT code and VASP agreed within 0.05 eV on a centre and 1 point on a share nine times in ten, but another choice of orbitals often changes a share by 10 to 60% of itself, and typically moves a centre by 0.1 eV, or by 0.3 for an early metal's d and 0.7 for a metal's p."}, "notes": ["Our DFT code projects the states on free atoms' orbitals, made orthogonal by Löwdin's method, and our own script averages over energy, so counts and shares are approximate.", "A shell's centre is the mean energy of the middle 80% of its filled states, over all its element's atoms, and its marks are the means around their 10% and 90% points. Its count includes its share of the bonds, so a formally empty shell has one too.", "In our tests against measurement (in arXiv:1505.05245 and arXiv:2007.11150), r²SCAN put the d states of Zn and Cd 1.6 to 3.2 eV too high.", "Energies are from the Fermi level, and states are counted down to −12 eV, or −17 for Zn 3d, Ga 4s and Ga 4p. A shell may have gaps between its marks, so its centre is a mean and needn't be a level. Weight in a distant band can pull a mark far out, and the centre too.", "Densities of states are of both spins, and are converged to about 5%, except beside narrow peaks and in dips. Those at the Fermi level are averaged over about 0.1 eV, so beside a steep edge they take in its tail.", "The rest of the states lies in shells that aren't named, such as most elements' outer s, or in no orbital, as between the atoms. Most metals' empty p shells aren't projected on, so their neighbours' counts and shares take in part of that weight."], "structure": {"cell": {"a": 3.483, "c": 8.077}, "sites": [["Ag", "2a", 0, 0, 0], ["Zn", "2a", 0, 0, 0.3353], ["Ga", "2a", 0, 0, 0.6674]], "relaxed_in": "r²SCAN", "starting_structure": "a calculated one from the Alexandria database"}, "values": {"filled_shells": {"Ag 4d": {"electrons_per_atom": 9.8, "centre_eV": -5.58, "lower_mark_eV": -6.8, "upper_mark_eV": -4.4}, "Zn 3d": {"electrons_per_atom": 10.0, "centre_eV": -7.84, "lower_mark_eV": -8.1, "upper_mark_eV": -7.2}, "Ga 4s": {"electrons_per_atom": 1.5, "centre_eV": -6.27, "lower_mark_eV": -9.5, "upper_mark_eV": -1.4}, "Ga 4p": {"electrons_per_atom": 2.7, "centre_eV": -3.72, "lower_mark_eV": -7.9, "upper_mark_eV": -0.7}}, "states_at_the_fermi_level_per_eV_per_atom": 0.22, "mean_states_per_eV_per_atom_in_ranges_from_the_fermi_level": {"−1.5 to 0 eV": 0.29, "−0.3 to 0 eV": 0.24, "0 to 0.3 eV": 0.22, "0 to 1.5 eV": 0.28}, "shares_at_the_fermi_level_percent": {"Ga 4p": 50, "Ga 4s": 11, "Ag 4d": 7, "Zn 3d": 1, "the rest": 31}, "states_at_the_fermi_level_per_eV_per_atom_of_its_element": {"Ag 4d": 0.046, "Zn 3d": 0.006, "Ga 4s": 0.075, "Ga 4p": 0.34}}, "ground_state": {"method": "r²SCAN", "program": "our DFT code", "energy_above_hull_meV_per_atom": 75, "magnetic_order": "none"}, "notes_on_the_results": {"notes": ["Within 1.5 eV of the Fermi level the density of states, per eV and atom and averaged over about 0.1 eV, is highest (0.40) at +1.35 eV. Within 1.5 eV of the Fermi level it is lowest (0.21) at +0.45 eV."]}, "run_times": {"this_property": ["Our DFT code, r²SCAN single point with density of states (3 atoms, 11×11×11 k-mesh, 21×21×21 k-mesh for the density of states): 52 s on 4 vCPUs (Intel Xeon)."]}}